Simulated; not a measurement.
{"formula": "Cs2CaVBr6", "space_group": "R-3m", "property": "effective masses", "method": {"name": "r²SCAN+U+rVV10 without spin–orbit coupling or phonons, as the bare bands' conductivity masses, averaged over each edge's carriers at 300 K", "program": "The DFT code and BoltzTraP2 26.3.1"}, "notes": ["A carrier's mass is the harmonic mean over directions.", "The distance to the next band is the least at one k-point, among the states within 0.1 eV of the edge.", "The masses are averaged over magnetic domains.", "The moments are held in their order, which a real crystal may have lost at 300 K. Another order, even of nearly the same energy, can halve or double a heavy mass.", "Values are capped at 50 mₑ. A heavier mass is only rough, and the interpolation's noise can make it far too light.", "These masses can depend strongly on the U, and with the same U two codes differed by a quarter in one of our tests. Real carriers in such a crystal may hop as small polarons, which are left out.", "The remaining notes are on the crystal's structure and ground state.", "In our tests on five chlorides and bromides, the gap in r²SCAN with a U was up to 1.5 eV too narrow.", "r²SCAN+U+rVV10 can choose the wrong magnetic order, or give one to a crystal that really has none."], "caution": "Some of these results are doubtful; see the notes after them.", "structure": {"cell": {"a": 7.715, "c": 38.857}, "sites": [["Cs", "6c", 0, 0, 0.126], ["Cs", "6c", 0, 0, 0.2911], ["Ca", "6c", 0, 0, 0.4136], ["V", "3a", 0, 0, 0], ["V", "3b", 0, 0, 0.5], ["Br", "18h", 0.1599, 0.8401, 0.0394], ["Br", "18h", 0.1638, 0.8362, 0.4606]], "relaxed_in": "r²SCAN+U+rVV10 (U = 1 eV on V)", "starting_structure": "a calculated one from the Alexandria database"}, "values": {"electron_mass_mₑ": 19, "electron_masses_by_direction_mₑ": {"in the ab plane": 14, "along c": "over 50"}, "electron_density_of_states_mass_mₑ": 8.3, "effective_density_of_conduction_states_at_300_K_per_cm3": 6e+20, "distance_to_the_next_conduction_band_of_its_spin_eV": 0.0, "hole_mass_mₑ": 20, "hole_masses_by_direction_mₑ": {"in the ab plane": 14, "along c": "over 50"}, "hole_density_of_states_mass_mₑ": 8.5, "effective_density_of_valence_states_at_300_K_per_cm3": 6.2e+20, "distance_to_the_next_valence_band_of_its_spin_eV": 0.0}, "ground_state": {"method": "r²SCAN+U+rVV10", "program": "dft", "energy_above_hull_meV_per_atom": 21, "magnetic_order": "antiferromagnetic"}, "notes_on_the_results": {"notes": ["Electrons: 14.5 mₑ in the ab plane and 50 along c, with a harmonic mean of 19.0. Their density-of-states mass, with all bands and valleys, is 8.32 mₑ. At the edge's own wavevector, the next band of its spin lies 0.07 eV higher. Among the states within 0.1 eV of the edge, that vertical distance falls to zero.", "Holes: 14.5 mₑ in the ab plane and 110 along c, with a harmonic mean of 20.3. Their density-of-states mass, with all bands and valleys, is 8.50 mₑ. At the edge's own wavevector, the next band of its spin lies 0.07 eV lower. Among the states within 0.1 eV of the edge, that vertical distance falls to zero.", "The magnetic cell is twice as large as the crystal's primitive cell. That folds the bands, so the next band can be the same one, brought from another wavevector.", "The remaining notes are on the crystal's structure and ground state.", "The spins lie 7.7 Å or more apart and hardly couple, so they would be paramagnetic at all but the lowest temperatures."], "on_the_method": {"known_error": "We have no test on magnets or on bands as narrow as its electrons' and holes', whose masses depend strongly on the functional and the U, and whose real carriers often hop as small polarons."}}, "run_times": {"this_property": ["r²SCAN+U+rVV10 single point with band energies, 6 runs (40 atoms, 32 k-points, spin-polarised): from 33 s (bands at 18 k-points) to 2.5 min (bands at 160 k-points) on 16 vCPUs (AMD EPYC), summing to 12 min.", "BoltzTraP2, band interpolation and Boltzmann transport (40 atoms, 20 bands, 95 irreducible k-points): 4 s on 4 vCPUs (AMD EPYC).", "Together these used 3.1 vCPU-hours."]}}